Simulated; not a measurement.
{"formula": "Ba4MgCd", "space_group": "P4/mmm", "property": "relaxed structure and formation energy", "method": {"name": "r²SCAN", "program": "dft", "known_error": "On alloys and other crystals with few anions or none in our tests, it missed measured formation enthalpies by 0.05 eV per atom and volumes by 1.5% on average. Its competing phases and elements may have used any of our builds. Put on one zero, their energies agreed within 0.13 meV per atom in nine of ten, but about one magnetic run in fifty ended in another state."}, "notes": ["A learned potential took the relaxation's first steps, and DFT finished it. No distortion of lower symmetry was looked for, except any that an order of spins or orbitals brings, so the crystal may be unstable against one.", "The states at the Fermi level are averaged over about 0.1 eV.", "A label such as Ba1 counts that element's sites, in the structure's order."], "structure": {"cell": {"a": 4.34, "c": 15.668}, "sites": [["Ba", "2g", 0, 0, 0.373], ["Ba", "2h", 0.5, 0.5, 0.1371], ["Mg", "1a", 0, 0, 0], ["Cd", "1d", 0.5, 0.5, 0.5]], "relaxed_in": "r²SCAN", "before_relaxation": {"source": "a calculated one from the Open Quantum Materials Database", "space_group": "P4/mmm", "cell": {"a": 4.315, "c": 15.231}, "sites": [["Ba", "2g", 0, 0, 0.369], ["Ba", "2h", 0.5, 0.5, 0.1404], ["Mg", "1a", 0, 0, 0], ["Cd", "1d", 0.5, 0.5, 0.5]]}}, "values": {"formation_energy_eV_per_atom": null, "cohesive_energy_eV_per_atom": 1.98, "band_gap_eV": 0.0, "states_at_fermi_level_per_eV_per_atom": 0.85, "unenhanced_sommerfeld_coefficient_mJ_per_K2_per_mol_of_atoms": 2.01, "density_g_per_cm3": 3.86, "volume_Å3_per_atom": 49.19, "magnetic_order": "antiferromagnetic", "kind_of_order_is_decided_in_this_method": true, "net_moment_μB_per_formula_unit": 0.0, "dimensions_of_bonding": 3, "is_polar": false, "nearest_neighbours_Å": {"Ba–Cd": 3.66, "Ba–Mg": 3.75}, "neighbours": {"Ba1": "4 Cd at 3.66 Å and 9 Ba (1 at 3.98, 4 at 4.34 and 4 at 4.80 Å)", "Ba2": "4 Mg at 3.75 Å and 9 Ba (1 at 4.30, 4 at 4.34 and 4 at 4.80 Å)", "Mg": "8 Ba at 3.75 Å [cube]", "Cd": "8 Ba at 3.66 Å [cube]"}, "energy_above_hull_meV_per_atom": null}, "notes_on_the_results": {"notes": ["The energy above the hull has no value, since the competing phases weren't searched for spins that no one atom holds, which could lower them too. Nor were the elements, so the formation energy, which such spins could change by much of its size, has no value either.", "The spin density's absolute value adds up to 1.65 μB per formula unit, and the moments within atomic spheres, without their signs, to 0.15. Before it's relaxed, this state lies 4.5 meV per atom below the one without spin, and 4.6 on a finer k-mesh. DFT often gives a metal weak moments that the real one lacks, so this one's may not be real."]}, "run_times": {"relaxation_and_ground_state": ["The learned potential PET-MAD, first guess at the structure, which DFT may not use (6 atoms): 16 s on 4 vCPUs (Intel Xeon).", "r²SCAN single point, 3 runs (6 atoms): from 8 s (128 k-points, light settings) to 38 s (128 k-points, spin-polarised, light settings) on 4 vCPUs (Intel Xeon), summing to 70 s.", "r²SCAN relaxation, 2 runs (6 atoms): 10 s (288 k-points, 4 steps) and 28 s (144 k-points, spin-polarised, 7 steps) on 16 vCPUs.", "r²SCAN single point, 18 runs: from 14 s (6 atoms, 72 k-points, light settings) to 8.6 min (12 atoms, 484 k-points, spin-polarised) on 4 vCPUs (Intel Xeon), summing to 33 min.", "r²SCAN single point (12 atoms, 36 k-points, spin-polarised, light settings): 87 s on 4 vCPUs (Intel Xeon).", "r²SCAN relaxation (12 atoms, 144 k-points, spin-polarised, 4 steps): 2.4 min on 4 vCPUs (Intel Xeon).", "r²SCAN single point with band energies (12 atoms, 144 k-points, bands at 75 k-points, spin-polarised): 3.5 min on 4 vCPUs (Intel Xeon).", "Together these used 3.0 vCPU-hours."]}}